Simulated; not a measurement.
{"formula": "CsAgSiF6", "space_group": "P312", "property": "relaxed structure and formation energy", "method": {"name": "r²SCAN", "program": "dft", "known_error": "On oxides and halides in our tests, it missed measured formation enthalpies by 0.07 eV per atom and volumes by 1% on average. Its competing phases and elements may have used any of our builds. Put on one zero, their energies agreed within 0.13 meV per atom in nine of ten, but about one magnetic run in fifty ended in another state."}, "notes": ["A learned potential took the relaxation's first steps, and DFT finished it. No distortion of lower symmetry was looked for, except any that an order of spins or orbitals brings, so the crystal may be unstable against one.", "The hull is built from a list of measured and predicted phases of these elements, in the same method. Most of those were relaxed by a learned potential and then loosely by DFT, which in a few left the potential's cell as it was.", "In our tests the cohesive energies of 22 transition metals missed by 0.4 eV per atom on average, and a compound carries its elements' errors in proportion.", "The formation energy is relative to bcc Cs, fcc Ag, diamond Si and F₂ molecules.", "Our list of phases has no other structure of this formula, so none was compared.", "r²SCAN puts Cu's and Ag's filled d levels too high, so such a compound's gap is typically 1 to 2 eV too narrow, and can close."], "values": {"formation_energy_eV_per_atom": -2.921, "energy_above_hull_meV_per_atom": 27, "cohesive_energy_eV_per_atom": 4.42, "band_gap_eV": 3.93, "gap_is_direct": true, "least_direct_gap_eV": 3.93, "density_g_per_cm3": 3.71, "volume_Å3_per_atom": 19.05, "magnetic_order": "none", "dimensions_of_bonding": 3, "is_polar": false, "nearest_neighbours_Å": {"Si–F": 1.7, "Ag–F": 2.45, "Cs–F": 3.0}, "neighbours": {"Cs": "6 F at 3.00 Å", "Ag": "6 F at 2.45 Å", "Si": "6 F at 1.70 Å [SiF₆ octahedron]", "F": "1 Si at 1.70 Å, 1 Ag at 2.45 Å (Si–F–Ag 106°) and 1 Cs at 3.00 Å"}, "shortest_distances_of_other_pairs_Å": {"Ag–Si": 3.35}, "lowest_mixture_of_other_formulas": [{"formula": "Ag2SiF6", "space_group": "C2/m", "share_of_atoms": 0.5, "formation_energy_eV_per_atom": -2.465, "structure_is_from": "Alexandria"}, {"formula": "Cs2SiF6", "space_group": "Fm-3m", "share_of_atoms": 0.5, "formation_energy_eV_per_atom": -3.43, "structure_is_from": "the Materials Project"}], "energy_above_that_mixture_meV_per_atom": 27}, "structure": {"cell": {"a": 5.805, "c": 5.875}, "sites": [["Cs", "1a", 0, 0, 0], ["Ag", "1d", "1/3", "2/3", 0.5], ["Si", "1f", "2/3", "1/3", 0.5], ["F", "6l", 0.4298, 0.0923, 0.6669]], "relaxed_in": "r²SCAN", "before_relaxation": {"source": "a calculated one from the Alexandria database", "space_group": "C2", "cell": {"a": 5.91, "b": 10.265, "c": 5.827, "beta": 90}, "sites": [["Cs", "2a", 0, 0, 0], ["Ag", "2b", 0, 0.6666, 0.5], ["Si", "2b", 0, 0.3353, 0.5], ["F", "4c", 0.1086, 0.4558, 0.675], ["F", "4c", 0.1165, 0.2184, 0.6749], ["F", "4c", 0.2445, 0.3336, 0.3384]]}}, "notes_on_the_results": {"notes": ["The crystal's relaxation began in space group C2 with 9 atoms in the primitive cell, and ended within 0.03 Å of the higher symmetry of space group P312.", "Through its 6 F, Ag shares edges with 3 Si. Through its 6 F, Si shares edges with 3 Ag. That count leaves out Cs.", "No moments survive from a start with parallel spins.", "The band gap is direct, at Γ."]}, "run_times": {"relaxation_and_ground_state": ["The learned potential PET-MAD, first guess at the structure, which DFT may not use (9 atoms): 13 s on 4 vCPUs (AMD EPYC).", "r²SCAN single point (9 atoms, 60 k-points, spin-polarised): 17 s on 4 vCPUs (Intel Xeon).", "r²SCAN relaxation (9 atoms, 60 k-points, 8 steps): 15 s on 4 vCPUs (AMD EPYC).", "r²SCAN relaxation (9 atoms, 240 k-points, 2 steps): 13 s on 16 vCPUs (Intel Xeon).", "r²SCAN single point with band energies, 2 runs (9 atoms, 60 k-points): 10 s (bands at 15 k-points) and 38 s (bands at 110 k-points) on 4 vCPUs.", "Together these used 9.7 vCPU-minutes."]}}